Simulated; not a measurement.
{"formula": "BiAlSe3", "space_group": "Ama2", "property": "Bader charges", "method": {"name": "r²SCAN+rVV10, with Bader's analysis of the density", "program": "our DFT code", "known_error": "In our tests on over 100 crystals, our DFT code's and VASP's mean charges of an element differed by 0.01 e in the median, and by about 0.3 e at most, in perchlorates, where our DFT code's match a calculation with all the electrons."}, "notes": ["Sites are numbered by element in the order of the structure's list, and are given only where an element's atoms differ by 0.05 e or more.", "A Bader charge is not an oxidation state: in a salt it's usually smaller, and in an alloy it also counts how the atoms share the space.", "Our own script averages the atoms' charges, and gives any maximum of the density on a bond between two like atoms of a non-metal or metalloid to those atoms.", "The values leave out spin–orbit coupling.", "The remaining notes are on the crystal's structure and ground state.", "Without spin–orbit coupling, the gap in r²SCAN+rVV10 of a compound of Pb, Bi or Po can be far wider than the real one, as it is in PbTe and Bi₂Te₃.", "With spin–orbit coupling a gap in r²SCAN+rVV10 is usually too narrow, so it needn't be nearer the real one than the gap without."], "structure": {"cell": {"a": 4.016, "b": 22.27, "c": 6.526}, "sites": [["Bi", "4b", 0.25, 0.1628, 0], ["Al", "4b", 0.25, 0.3827, 0.0562], ["Se", "4b", 0.25, 0.0699, 0.7061], ["Se", "4b", 0.25, 0.286, 0.2143], ["Se", "4b", 0.25, 0.4079, 0.7059]], "relaxed_in": "r²SCAN+rVV10", "starting_structure": "a calculated one from the Alexandria database"}, "values": {"mean_charges_e": {"Bi": 1.18, "Al": 2.2, "Se": -1.13}, "charges_of_unlike_sites_e": {"Se1": -1.2, "Se2": -1.12, "Se3": -1.05}, "mean_basin_volumes_Å3": {"Bi": 24.2, "Al": 6.7, "Se": 38.3}}, "ground_state": {"method": "r²SCAN+rVV10", "program": "our DFT code", "energy_above_hull_meV_per_atom": 32, "magnetic_order": "none"}, "run_times": {"this_property": ["Our DFT code, r²SCAN+rVV10 single point with Bader charges (10 atoms, 144 k-points): 45 s on 4 vCPUs (AMD EPYC)."]}}